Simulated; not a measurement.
{"material": "amorphous AlPO₄ on monolayer MoS₂", "family": "amorphous insulators on monolayer channels", "design": {"channel": "MoS2", "host": "P", "guest": "Al", "share": 0.5, "nitrogen": 0}, "what": "one periodic stack of amorphous AlPO₄ and monolayer MoS₂, with two interfaces", "formula": "Al21Mo12H8O88P21S24", "method": "A stack is periodic, with one perfect trigonal prismatic sheet of 12 formula units between the two faces of a film of the insulator. The film was melted and quenched alone by the learned potential PET-MAD, with every mass set to 25 u, and four hydrogens on each face, which extra anions balance (two H₂O in an oxide). Restraints kept it within 21 Å, the anions apart, and each hydrogen on an anion near its face. That potential, with D3's dispersion, laid the sheet on the film and set the stack's height. Then r²SCAN+rVV10 relaxed its atoms for up to about eight steps at Γ, and r²SCAN at one other k-point lined up the sheet and the film's middle by the potentials at their atoms. The insulator's edges are medians over 6 cells of the glass alone, which PET-MAD quenched and r²SCAN relaxed. They are from PBE0 with 1/ε∞ of exact exchange, in one snapshot of PET-MAD's zero-point and 300 K vibrations. The sheet is cut from the 2H crystal, as r²SCAN+rVV10 relaxes that. Its edges are the free sheet's in HSE06, each moved as spin–orbit coupling moves r²SCAN's. The code is our DFT code, but for the crystal, the spin–orbit shifts and the glass's ε∞, which are VASP's.", "check_against_measurements": {"summary": "This method failed its check, against 20 barriers for holes by photoemission on MoS₂ and WS₂ of one or more layers. A change of insulator was 1.31 eV off (root mean square), where 0.5 was allowed and predicting no change gives 1.28. The values were 1.0 eV off, and the worst, one each of TiO₂ and ZnO, 2.5 eV. Three changes of channel on silica were 0.95 eV off, against 0.57. Six conduction edges by internal photoemission were from 0.4 eV too low to 1.4 eV too high. These figures are from before hydrogen was tethered to the anions in the melt. The channel's gap, which the barrier for electrons subtracts, is unchecked, as are the density, the permittivity and the bonds.", "properties": {}}, "caveats": ["The barriers rest on the dipoles of the film's faces, which the potential and the assumed amount of hydrogen set, and the standard errors leave that out. The potential feels no long-range field, and nothing keeps a film unpolarised. So a stack's barriers are for the film's middle, between faces whose own can differ by 2 eV. An insulator that is grown on a sheet may meet it quite differently, and its screening of the sheet's gap isn't included.", "A stack has a gap if r²SCAN gives it over 0.3 eV at its one k-point. The others are averaged in, and the mean is unsound if they are the majority.", "By our own rule, a cell is partly crystallised if its cations' strongest Bragg peak is over half a perfect crystal's. Glassy ones have 0.15 to 0.4 of it, and some lie between.", "The hybrid's gaps of these glasses can miss those of real films by about 2 eV either way. Silica's is 9.9 eV against a measured 8.9 (Afanas'ev and Stesmans, 2000).", "The quick quench leaves defects in some films, such as molecules of water, or silicon with under four anions."], "against_photoemission": "This very pair wasn't compared. In the check's Al₂O₃ on monolayer MoS₂, the insulator's conduction edge over the channel's valence edge is 0.31 eV above one group's measured value, and the barrier for holes is 0.61 eV below one group's measured value. In the check's Al₂O₃ on multilayer MoS₂, the barrier for holes is within 0.1 eV of the median of 2 series of measurements (whose values span 0.0 eV). In the check's Al₀.₅₇Hf₀.₄₃O₁.₇₂ on multilayer MoS₂, the barrier for holes is 0.18 eV below one group's measured value. In the check's Al₀.₇₁Hf₀.₂₉O₁.₆₅ on multilayer MoS₂, the barrier for holes is 0.25 eV below one group's measured value. This design may miss by another amount.", "this_stack": {"electron_barrier_ev": 3.125, "hole_barrier_ev": 3.853, "r2scan_gap_at_one_k_point_ev": 2.118}, "mean_of_all_stacks": {"electron_barrier_ev": 3.181, "hole_barrier_ev": 3.795, "percent_with_a_gap": 75.0}, "partly_crystallised": false, "strongest_bragg_peak_of_the_cations": 0.247, "closest_pair_across_without_hydrogen": {"atoms": "S–O", "angstrom": 3.03}, "hydrogens_on_no_anion": 0, "oxygens_with_two_or_more_hydrogens": 3, "quench_ps": 14.7, "structure_from_learned_potential": {"lattice_angstrom": [[11.0, 0.0, 0.0], [-5.5, 9.526, 0.0], [0.0, 0.0, 27.534]], "sites_fractional": [["Mo", 0.1566, 0.6568, 0.0549], ["S", 0.8224, 0.3236, 0.9993], ["S", 0.8244, 0.3254, 0.1119], ["Mo", 0.3229, 0.9909, 0.0561], ["S", 0.9903, 0.6569, 0.9984], ["S", 0.9912, 0.6582, 0.1115], ["Mo", 0.1576, 0.1577, 0.0557], ["S", 0.8247, 0.825, 0.9988], ["S", 0.8253, 0.8241, 0.1119], ["Mo", 0.3246, 0.4908, 0.0547], ["S", 0.9911, 0.1575, 0.9993], ["S", 0.9916, 0.1586, 0.1124], ["Mo", 0.4908, 0.8236, 0.0558], ["S", 0.1567, 0.49, 0.9983], ["S", 0.1573, 0.4896, 0.1106], ["Mo", 0.4911, 0.3264, 0.0567], ["S", 0.1581, 0.9916, 0.9989], ["S", 0.1552, 0.9893, 0.1118], ["Mo", 0.6585, 0.6581, 0.0554], ["S", 0.3252, 0.324, 0.9989], ["S", 0.3235, 0.3264, 0.1122], ["Mo", 0.8257, 0.9911, 0.0559], ["S", 0.4921, 0.6586, 0.9988], ["S", 0.4908, 0.6569, 0.1116], ["Mo", 0.657, 0.1577, 0.0563], ["S", 0.3249, 0.8258, 0.9995], ["S", 0.3231, 0.8231, 0.1119], ["Mo", 0.824, 0.4917, 0.0554], ["S", 0.4898, 0.1597, 0.0009], ["S", 0.4898, 0.1577, 0.1129], ["Mo", 0.9907, 0.8238, 0.0549], ["S", 0.6572, 0.4911, 0.9993], ["S", 0.6594, 0.4937, 0.1124], ["Mo", 0.99, 0.3232, 0.0551], ["S", 0.6588, 0.9912, 0.0002], ["S", 0.6577, 0.9904, 0.1123], ["P", 0.1958, 0.0522, 0.7154], ["O", 0.4409, 0.4195, 0.6907], ["O", 0.929, 0.2277, 0.5049], ["Al", 0.5767, 0.3089, 0.5964], ["O", 0.8997, 0.7093, 0.5148], ["P", 0.2743, 0.4073, 0.8302], ["O", 0.3242, 0.3008, 0.2778], ["O", 0.6545, 0.294, 0.3749], ["O", 0.4152, 0.0828, 0.8415], ["O", 0.9299, 0.9507, 0.5172], ["P", 0.8406, 0.5161, 0.6462], ["O", 0.4386, 0.3493, 0.3757], ["O", 0.8524, 0.9149, 0.6667], ["Al", 0.987, 0.1218, 0.54], ["Al", 0.7948, 0.6149, 0.7455], ["O", 0.553, 0.0754, 0.9089], ["O", 0.8016, 0.5668, 0.2901], ["O", 0.8769, 0.0176, 0.3693], ["O", 0.6647, 0.2793, 0.8495], ["P", 0.5645, 0.1208, 0.8541], ["O", 0.1087, 0.9268, 0.6833], ["P", 0.2195, 0.5475, 0.7537], ["O", 0.6702, 0.0272, 0.5256], ["P", 0.5223, 0.3877, 0.5023], ["O", 0.6164, 0.8523, 0.3574], ["P", 0.1606, 0.9085, 0.3984], ["P", 0.3498, 0.2984, 0.6577], ["Al", 0.2553, 0.3748, 0.5004], ["Al", 0.4743, 0.5292, 0.7429], ["O", 0.3433, 0.7385, 0.8811], ["Al", 0.8457, 0.5411, 0.5346], ["Al", 0.6137, 0.4195, 0.3941], ["O", 0.6239, 0.0412, 0.8269], ["O", 0.6478, 0.1705, 0.6937], ["Al", 0.0918, 0.2564, 0.6981], ["O", 0.253, 0.865, 0.2575], ["Al", 0.7668, 0.1511, 0.4703], ["Al", 0.9897, 0.9778, 0.3371], ["O", 0.0219, 0.8161, 0.4203], ["O", 0.1635, 0.2198, 0.5304], ["O", 0.6433, 0.2045, 0.4876], ["O", 0.2533, 0.1421, 0.2033], ["O", 0.2248, 0.5133, 0.8095], ["P", 0.1799, 0.2716, 0.2962], ["O", 0.3683, 0.6093, 0.7342], ["P", 0.0276, 0.1108, 0.8448], ["O", 0.9001, 0.5612, 0.5958], ["O", 0.8471, 0.2755, 0.4179], ["O", 0.9752, 0.8446, 0.5911], ["P", 0.7553, 0.6536, 0.3204], ["Al", 0.9233, 0.5086, 0.2909], ["O", 0.9025, 0.4442, 0.676], ["Al", 0.2063, 0.5538, 0.2728], ["Al", 0.9502, 0.8342, 0.6526], ["Al", 0.5042, 0.6878, 0.3323], ["Al", 0.0525, 0.6709, 0.7991], ["O", 0.2719, 0.3608, 0.4362], ["O", 0.1447, 0.9271, 0.5237], ["O", 0.1878, 0.6008, 0.2115], ["O", 0.1237, 0.4069, 0.7282], ["O", 0.1486, 0.004, 0.3577], ["O", 0.5121, 0.3457, 0.2156], ["O", 0.4178, 0.2993, 0.6097], ["O", 0.1559, 0.4613, 0.5028], ["O", 0.6819, 0.4152, 0.6432], ["Al", 0.7666, 0.0788, 0.7873], ["Al", 0.8089, 0.3845, 0.8112], ["O", 0.2053, 0.3188, 0.3514], ["O", 0.1048, 0.613, 0.3036], ["P", 0.5995, 0.0106, 0.6937], ["O", 0.6844, 0.998, 0.6459], ["P", 0.4021, 0.9926, 0.2639], ["O", 0.8753, 0.3646, 0.3305], ["O", 0.7063, 0.0012, 0.4317], ["Al", 0.2676, 0.788, 0.3171], ["P", 0.3368, 0.4006, 0.3869], ["P", 0.0108, 0.3897, 0.5278], ["O", 0.9554, 0.5224, 0.8333], ["O", 0.4208, 0.9923, 0.5197], ["O", 0.5905, 0.1677, 0.5783], ["O", 0.6106, 0.443, 0.4566], ["O", 0.7229, 0.5897, 0.3719], ["O", 0.4196, 0.2311, 0.5043], ["O", 0.4495, 0.9173, 0.6876], ["O", 0.3598, 0.6813, 0.3012], ["O", 0.4063, 0.5572, 0.3766], ["O", 0.9532, 0.7288, 0.77], ["O", 0.1836, 0.8149, 0.8345], ["O", 0.8606, 0.6509, 0.6745], ["P", 0.7777, 0.2681, 0.3699], ["P", 0.8415, 0.0389, 0.6465], ["O", 0.1118, 0.0333, 0.8391], ["O", 0.442, 0.4636, 0.5143], ["O", 0.1476, 0.3756, 0.2709], ["O", 0.0601, 0.1236, 0.2937], ["O", 0.2559, 0.0166, 0.7583], ["O", 0.6446, 0.4292, 0.5429], ["O", 0.9043, 0.0552, 0.8077], ["Al", 0.3038, 0.0408, 0.4949], ["O", 0.4492, 0.9534, 0.3097], ["O", 0.9233, 0.454, 0.5076], ["O", 0.9865, 0.1206, 0.8947], ["O", 0.3792, 0.4125, 0.7921], ["O", 0.3276, 0.1585, 0.6833], ["O", 0.208, 0.2872, 0.6492], ["P", 0.7294, 0.99, 0.3784], ["O", 0.9372, 0.468, 0.2298], ["O", 0.9038, 0.0775, 0.5967], ["O", 0.8737, 0.8059, 0.3183], ["O", 0.831, 0.2598, 0.7739], ["P", 0.3763, 0.2333, 0.2332], ["O", 0.9169, 0.1672, 0.6807], ["O", 0.676, 0.984, 0.736], ["O", 0.3205, 0.4465, 0.8805], ["O", 0.7173, 0.1115, 0.35], ["Al", 0.2388, 0.9926, 0.8212], ["O", 0.1568, 0.6413, 0.7538], ["O", 0.755, 0.4364, 0.7557], ["O", 0.2259, 0.8283, 0.3725], ["O", 0.1351, 0.2637, 0.8216], ["O", 0.2767, 0.0157, 0.4331], ["O", 0.0113, 0.3738, 0.5808], ["P", 0.9887, 0.8591, 0.5352], ["O", 0.4989, 0.01, 0.2195], ["O", 0.6493, 0.6296, 0.748], ["O", 0.1209, 0.1323, 0.7295], ["P", 0.5771, 0.0919, 0.5291], ["O", 0.6184, 0.644, 0.3013], ["Al", 0.7863, 0.3183, 0.7195], ["O", 0.4062, 0.1346, 0.271], ["H", 0.2182, 0.7006, 0.2092], ["H", 0.0742, 0.5457, 0.2108], ["H", 0.499, 0.069, 0.1931], ["H", 0.8591, 0.4253, 0.2077], ["H", 0.2444, 0.7887, 0.8537], ["H", 0.3931, 0.7881, 0.9098], ["H", 0.3295, 0.6442, 0.8836], ["H", 0.6378, 0.0804, 0.9215]]}, "structure_after_r2scan": {"lattice_angstrom": [[11.0, 0.0, 0.0], [-5.5, 9.526, 0.0], [0.0, 0.0, 27.534]], "sites_fractional": [["Mo", 0.0813, 0.612, 0.0552], ["S", 0.749, 0.2806, 0.9984], ["S", 0.7486, 0.2798, 0.1116], ["Mo", 0.2481, 0.9467, 0.0557], ["S", 0.9156, 0.6134, 0.9984], ["S", 0.9156, 0.6131, 0.112], ["Mo", 0.0825, 0.1137, 0.0551], ["S", 0.7498, 0.78, 0.9984], ["S", 0.7495, 0.7796, 0.112], ["Mo", 0.2488, 0.4465, 0.0546], ["S", 0.9153, 0.1123, 0.9983], ["S", 0.9161, 0.1135, 0.112], ["Mo", 0.4157, 0.7793, 0.0554], ["S", 0.0816, 0.446, 0.9979], ["S", 0.0805, 0.4439, 0.1109], ["Mo", 0.4155, 0.2814, 0.0554], ["S", 0.0827, 0.9472, 0.9984], ["S", 0.0817, 0.9472, 0.1122], ["Mo", 0.5826, 0.6135, 0.0551], ["S", 0.2491, 0.28, 0.998], ["S", 0.2485, 0.2814, 0.1117], ["Mo", 0.7502, 0.9465, 0.0554], ["S", 0.416, 0.6136, 0.9983], ["S", 0.4153, 0.6124, 0.1119], ["Mo", 0.5821, 0.1131, 0.0549], ["S", 0.2484, 0.7801, 0.9991], ["S", 0.2486, 0.7793, 0.1122], ["Mo", 0.7486, 0.4471, 0.0551], ["S", 0.4136, 0.1135, 0.9991], ["S", 0.4165, 0.1139, 0.1115], ["Mo", 0.9162, 0.7803, 0.0552], ["S", 0.582, 0.447, 0.9983], ["S", 0.5829, 0.4479, 0.1119], ["Mo", 0.915, 0.2788, 0.0547], ["S", 0.5832, 0.9455, 0.9989], ["S", 0.5832, 0.9466, 0.1117], ["P", 0.2214, 0.0645, 0.7138], ["O", 0.4704, 0.4364, 0.689], ["O", 0.9472, 0.2358, 0.5036], ["Al", 0.6015, 0.3223, 0.5963], ["O", 0.9192, 0.7198, 0.5143], ["P", 0.311, 0.4282, 0.8291], ["O", 0.3384, 0.3141, 0.2805], ["O", 0.6677, 0.301, 0.3757], ["O", 0.4513, 0.1099, 0.835], ["O", 0.9497, 0.9616, 0.5164], ["P", 0.8661, 0.5293, 0.6454], ["O", 0.4505, 0.3563, 0.3761], ["O", 0.8785, 0.9286, 0.6677], ["Al", 0.0052, 0.1318, 0.5401], ["Al", 0.8261, 0.6341, 0.7445], ["O", 0.5684, 0.106, 0.9091], ["O", 0.8159, 0.5764, 0.2894], ["O", 0.8897, 0.0246, 0.3687], ["O", 0.6963, 0.3045, 0.8491], ["P", 0.5954, 0.1466, 0.8543], ["O", 0.1375, 0.9439, 0.6793], ["P", 0.2502, 0.5635, 0.7527], ["O", 0.6881, 0.0359, 0.5256], ["P", 0.5405, 0.398, 0.5025], ["O", 0.6283, 0.8611, 0.3568], ["P", 0.1782, 0.918, 0.3997], ["P", 0.3765, 0.3134, 0.6574], ["Al", 0.2742, 0.3859, 0.5015], ["Al", 0.5057, 0.5479, 0.7407], ["O", 0.3541, 0.7523, 0.8865], ["Al", 0.8658, 0.552, 0.5338], ["Al", 0.626, 0.4267, 0.3937], ["O", 0.6614, 0.0657, 0.8319], ["O", 0.6775, 0.1878, 0.695], ["Al", 0.1184, 0.2697, 0.6986], ["O", 0.2465, 0.8896, 0.2659], ["Al", 0.7837, 0.1593, 0.4697], ["Al", 0.0048, 0.9847, 0.3377], ["O", 0.0411, 0.8285, 0.4233], ["O", 0.1819, 0.2299, 0.531], ["O", 0.6611, 0.2132, 0.4877], ["O", 0.2966, 0.1584, 0.2062], ["O", 0.2602, 0.5337, 0.8087], ["P", 0.1919, 0.2793, 0.2979], ["O", 0.3972, 0.6244, 0.7318], ["P", 0.0674, 0.134, 0.8457], ["O", 0.9231, 0.5725, 0.5947], ["O", 0.8623, 0.2837, 0.4177], ["O", 0.992, 0.855, 0.5903], ["P", 0.7686, 0.6614, 0.3201], ["Al", 0.9355, 0.516, 0.2904], ["O", 0.9293, 0.4587, 0.6752], ["Al", 0.2189, 0.561, 0.2706], ["Al", 0.9745, 0.8477, 0.652], ["Al", 0.5162, 0.6973, 0.3305], ["Al", 0.0857, 0.6917, 0.7968], ["O", 0.2903, 0.3753, 0.4373], ["O", 0.1642, 0.9377, 0.524], ["O", 0.186, 0.5838, 0.2089], ["O", 0.1528, 0.4209, 0.7285], ["O", 0.1637, 0.0126, 0.3597], ["O", 0.544, 0.3746, 0.2263], ["O", 0.4421, 0.3111, 0.6092], ["O", 0.1734, 0.4707, 0.5042], ["O", 0.7072, 0.429, 0.6429], ["Al", 0.8003, 0.1014, 0.7907], ["Al", 0.8412, 0.4074, 0.8115], ["O", 0.2153, 0.3235, 0.3536], ["O", 0.1171, 0.6214, 0.3012], ["P", 0.6285, 0.0279, 0.6973], ["O", 0.7084, 0.0097, 0.649], ["P", 0.4022, 0.0036, 0.2664], ["O", 0.8895, 0.3751, 0.3311], ["O", 0.7204, 0.0093, 0.4312], ["Al", 0.2748, 0.7944, 0.3168], ["P", 0.3503, 0.4098, 0.3872], ["P", 0.0263, 0.3966, 0.5275], ["O", 0.9899, 0.5454, 0.8317], ["O", 0.4397, 0.0034, 0.5213], ["O", 0.6133, 0.1796, 0.5786], ["O", 0.6264, 0.4527, 0.4563], ["O", 0.7355, 0.5957, 0.3713], ["O", 0.4383, 0.2412, 0.5044], ["O", 0.4781, 0.9343, 0.6928], ["O", 0.3707, 0.6882, 0.2996], ["O", 0.4191, 0.5651, 0.3748], ["O", 0.9862, 0.749, 0.7673], ["O", 0.2178, 0.8341, 0.8323], ["O", 0.8877, 0.665, 0.6733], ["P", 0.7919, 0.2771, 0.3699], ["P", 0.8657, 0.0513, 0.6475], ["O", 0.1465, 0.0522, 0.8374], ["O", 0.4606, 0.4735, 0.5153], ["O", 0.1568, 0.3817, 0.2734], ["O", 0.0757, 0.1299, 0.2944], ["O", 0.278, 0.0228, 0.7559], ["O", 0.6648, 0.4398, 0.5425], ["O", 0.9388, 0.0791, 0.8107], ["Al", 0.3234, 0.0515, 0.4955], ["O", 0.4601, 0.954, 0.3065], ["O", 0.9405, 0.4623, 0.5069], ["O", 0.0377, 0.1488, 0.8964], ["O", 0.4149, 0.4339, 0.7903], ["O", 0.3559, 0.1752, 0.6838], ["O", 0.2342, 0.3015, 0.6495], ["P", 0.7426, 0.998, 0.3777], ["O", 0.9418, 0.4673, 0.2294], ["O", 0.9206, 0.0849, 0.5965], ["O", 0.888, 0.8131, 0.3192], ["O", 0.8619, 0.2804, 0.7747], ["P", 0.408, 0.2544, 0.2397], ["O", 0.9446, 0.1822, 0.6802], ["O", 0.7083, 0.0054, 0.7394], ["O", 0.3579, 0.4664, 0.8792], ["O", 0.7316, 0.1206, 0.3498], ["Al", 0.2723, 0.0111, 0.8192], ["O", 0.1874, 0.6571, 0.752], ["O", 0.7865, 0.4563, 0.7552], ["O", 0.2392, 0.834, 0.3738], ["O", 0.1733, 0.2838, 0.82], ["O", 0.298, 0.0247, 0.4337], ["O", 0.0213, 0.3763, 0.5803], ["P", 0.0076, 0.8696, 0.5346], ["O", 0.4748, 0.0105, 0.2165], ["O", 0.6809, 0.6488, 0.7451], ["O", 0.1451, 0.1426, 0.7287], ["P", 0.5966, 0.1022, 0.5296], ["O", 0.6328, 0.6538, 0.3011], ["Al", 0.8164, 0.3363, 0.7202], ["O", 0.434, 0.1556, 0.2786], ["H", 0.2289, 0.6758, 0.1935], ["H", 0.0604, 0.5275, 0.2113], ["H", 0.4417, 0.0459, 0.1898], ["H", 0.8643, 0.4311, 0.2067], ["H", 0.272, 0.8026, 0.8535], ["H", 0.3302, 0.7585, 0.9198], ["H", 0.3466, 0.6608, 0.8832], ["H", 0.6161, 0.0604, 0.9233]]}, "definitions": "The barrier for holes is the channel's valence edge less the insulator's, and that for electrons is the insulator's conduction edge less the channel's. By our own rule, the glass's valence edge passes over one filled level for every 20 anions, which in oxides usually puts it 0.2 to 0.7 eV under the highest, and with nitrogen can put it further. Its conduction edge passes over up to as many empty levels that are spread over fewer than ten atoms.", "run_times": ["r²SCAN and HSE06 on the channel in our DFT code, 2 runs (3 to 12 atoms): 8 to 30 s each on 16 vCPUs (AMD EPYC, Intel Xeon).", "melt, quench and vibrations of the glass with PET-MAD, 6 runs (114 atoms): 1,860 to 2,666 s each on 4 vCPUs (AMD EPYC, Intel Xeon).", "r²SCAN relaxation of the glass in our DFT code, 6 runs (114 atoms): 264 to 468 s each on 16 vCPUs (AMD EPYC, Intel Xeon).", "levels of the glass in our DFT code, once with HSE06 and twice with dielectric-dependent PBE0, 6 runs (114 atoms): 201 to 422 s each on 16 vCPUs (AMD EPYC).", "melt and quench of the film with PET-MAD, 16 runs (138 atoms): 1,365 to 2,712 s each on 4 vCPUs (AMD EPYC, Intel Xeon).", "relaxation of the sheet on the film with PET-MAD and D3, 16 runs (174 atoms): 286 to 828 s each on 4 vCPUs (AMD EPYC, Intel Xeon).", "r²SCAN+rVV10 relaxation of the stack in our DFT code, 16 runs (174 atoms): 56 to 280 s each on 16 vCPUs (AMD EPYC, Intel Xeon)."]}